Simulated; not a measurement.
{"formula": "ZrTeS4", "space_group": "P2/m", "property": "band gap", "method": {"name": "HSE06, without phonons or spin–orbit coupling, but for the values that name the coupling", "program": "dft", "known_error": "In our tests on 150 semiconductors to which it gave 1 to 4 eV, HSE06 missed the measured gap by 0.3 eV on average, and was up to about 1 eV too narrow in ionic ones."}, "notes": ["The change that spin–orbit coupling makes to the gap is from HSE06 made self-consistent with it.", "In our tests on 16 gaps under 4 eV, HSE06 with the coupling was 0.2 eV narrower than measured on average, and it can be 1 eV narrower in an ionic crystal.", "Coordinates of k are in the reciprocal axes of the conventional cell."], "structure": {"cell": {"a": 6.568, "b": 3.726, "c": 5.851, "beta": 90.52}, "sites": [["Zr", "1a", 0, 0, 0], ["Te", "1e", 0.5, 0.5, 0], ["S", "2m", 0.3241, 0, 0.2517], ["S", "2n", 0.161, 0.5, 0.7549]], "relaxed_in": "r²SCAN+rVV10", "starting_structure": "a calculated one from the Alexandria database"}, "values": {"band_gap_eV": 1.48, "gap_type": "indirect", "valence_top_at": "zone-boundary point k = (0, 0.5, 0.5)", "conduction_bottom_at": "zone-boundary point k = (0.5, 0, 0)", "least_direct_gap_eV": 1.58, "least_direct_gap_at": "zone-boundary point k = (0.5, 0, 0)", "band_gap_with_spin_orbit_eV": 1.4, "least_direct_gap_with_spin_orbit_eV": 1.49}, "ground_state": {"method": "r²SCAN+rVV10", "program": "dft", "energy_above_hull_meV_per_atom": 104, "band_gap_eV": 1.17, "band_gap_with_spin_orbit_eV": 1.09, "magnetic_order": "none"}, "run_times": {"this_property": ["HSE06 single point with band energies, 2 runs (6 atoms): 8 s (45 k-points, bands at 2 k-points) and 18 s (96 k-points, bands at 7 k-points) on 16 vCPUs (AMD EPYC).", "HSE06+SOC single point with band energies (6 atoms, 45 k-points, bands at 2 k-points): 37 s on 16 vCPUs (AMD EPYC).", "Together these used 17 vCPU-minutes."]}}